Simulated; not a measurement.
{"formula": "TiSiS", "space_group": "P4/nmm", "property": "electric field gradients and quadrupole couplings", "method": {"name": "r²SCAN", "program": "dft", "known_error": "In our tests on 74 crystals, 83 quadrupole couplings of various elements lay typically 10% from the measured ones, and within 25% four times in five, though small ones can be far off."}, "notes": ["The gradients are for atoms at rest. Vzz is the tensor's principal value of largest size. A coupling is the size of eQVzz/h, for the isotope's tabulated quadrupole moment Q (Stone, IAEA, INDC(NDS)-0833, 2021)."], "caution": "Some of these results are doubtful; see the notes after them.", "structure": {"origin_choice": 2, "cell": {"a": 3.415, "c": 7.655}, "sites": [["Ti", "2c", 0.25, 0.25, 0.2691], ["Si", "2a", 0.75, 0.25, 0], ["S", "2c", 0.25, 0.25, 0.6219]], "relaxed_in": "r²SCAN", "starting_structure": "a calculated one from the Alexandria database"}, "values": {"sites": {"Ti": {"Vzz_1e21_V_per_m2": -1.89, "asymmetry": 0.0, "Vzz_axis": "along c (towards a neighbouring S)", "isotope": "49Ti", "quadrupole_coupling_size_MHz": 11.3, "highest_NQR_line_MHz": 2.41}, "Si": {"Vzz_1e21_V_per_m2": -3.11, "asymmetry": 0.0}, "S": {"Vzz_1e21_V_per_m2": -1.68, "asymmetry": 0.0, "isotope": "33S", "quadrupole_coupling_size_MHz": 2.82, "highest_NQR_line_MHz": 1.41}}}, "ground_state": {"method": "r²SCAN", "program": "dft", "energy_above_hull_meV_per_atom": 40, "magnetic_order": "none"}, "notes_on_the_results": {"notes": ["At Si and S, a coarser mesh of k-points may change the gradient by up to a quarter, or by 0.04 × 10²¹ V/m² where it is small."]}, "run_times": {"this_property": ["r²SCAN single point with electric field gradients (6 atoms, 4,536 k-points): 5 s on 16 vCPUs (AMD EPYC).", "r²SCAN single point with electric field gradients (6 atoms, 2,028 k-points): 12 s on 4 vCPUs (AMD EPYC).", "Together these used 2.1 vCPU-minutes."]}}